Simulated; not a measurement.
{"formula": "CsPbFe2Br8", "space_group": "Cm", "property": "effective masses", "method": {"name": "r²SCAN+U+rVV10 without spin–orbit coupling or phonons, as the bare bands' conductivity masses, averaged over each edge's carriers at 300 K", "program": "The DFT code and BoltzTraP2 26.3.1"}, "notes": ["A carrier's mass is the harmonic mean over directions.", "The distance to the next band is the least at one k-point, among the states within 0.1 eV of the edge.", "The masses are averaged over magnetic domains.", "Spin–orbit coupling on its heavy atoms can change the masses markedly.", "The moments are held in their order, which a real crystal may have lost at 300 K. Another order, even of nearly the same energy, can halve or double a heavy mass.", "Values are capped at 50 mₑ. A heavier mass is only rough, and the interpolation's noise can make it far too light.", "These masses can depend strongly on the U, and with the same U two codes differed by a quarter in one of our tests. Real carriers in such a crystal may hop as small polarons, which are left out.", "The remaining notes are on the crystal's structure and ground state.", "In our tests on five chlorides and bromides, the gap in r²SCAN with a U was up to 1.5 eV too narrow.", "r²SCAN+U+rVV10 can choose the wrong magnetic order, or give one to a crystal that really has none.", "With a U, an order of the d orbitals can distort a crystal far more than it really does."], "caution": "Some of these results are doubtful; see the notes after them.", "values": {"electron_mass_mₑ": "over 50", "electron_masses_by_direction_mₑ": {"along b": 36, "along a": 37, "normal to the ab plane": "over 50"}, "electron_density_of_states_mass_mₑ": 19, "effective_density_of_conduction_states_at_300_K_per_cm3": 2.1e+21, "distance_to_the_next_conduction_band_of_its_spin_eV": 0.0, "hole_mass_mₑ": 21, "hole_masses_by_direction_mₑ": {"along a": 14, "along b": 20, "normal to the ab plane": "over 50"}, "hole_density_of_states_mass_mₑ": 7.9, "effective_density_of_valence_states_at_300_K_per_cm3": 5.5e+20, "distance_to_the_next_valence_band_of_its_spin_eV": 0.38}, "structure": {"cell": {"a": 10.799, "b": 7.667, "c": 10.599, "beta": 99.45}, "sites": [["Cs", "2a", 0, 0, 0], ["Pb", "2a", 0.0067, 0, 0.5261], ["Fe", "2a", 0.3921, 0, 0.7312], ["Fe", "2a", 0.5804, 0, 0.2816], ["Br", "2a", 0.2726, 0, 0.5128], ["Br", "2a", 0.3276, 0, 0.9364], ["Br", "2a", 0.6744, 0, 0.0982], ["Br", "2a", 0.7107, 0, 0.4822], ["Br", "4b", 0.0488, 0.2562, 0.7295], ["Br", "4b", 0.4496, 0.2486, 0.2791]], "relaxed_in": "r²SCAN+U+rVV10 (U = 2.5 eV on Fe)", "starting_structure": "a calculated one from the Alexandria database"}, "ground_state": {"method": "r²SCAN+U+rVV10", "program": "dft", "energy_above_hull_meV_per_atom": 74, "magnetic_order": "antiferromagnetic"}, "notes_on_the_results": {"notes": ["Electrons: 36.4 mₑ along b, 37.2 along a and 1100 normal to the ab plane, with a harmonic mean of 54. Their density-of-states mass, with all bands and valleys, is 19.2 mₑ. Two bands of one spin meet at the edge, to within 5 meV.", "Holes: 13.7 mₑ along a, 20.3 along b and 52 normal to the ab plane, with a harmonic mean of 21.3. Their density-of-states mass, with all bands and valleys, is 7.87 mₑ. At the edge's own wavevector, the next band of its spin lies 0.61 eV lower. Among the states within 0.1 eV of the edge, that vertical distance falls to about 0.38 eV.", "The magnetic cell is twice as large as the crystal's primitive cell. That folds the bands, so the next band can be the same one, brought from another wavevector.", "The remaining notes are on the crystal's structure and ground state.", "The crystal's relaxation began in space group C2/m with 12 atoms in the primitive cell, and didn't keep that symmetry."], "on_the_method": {"known_error": "We have no test on magnets or on bands as narrow as its electrons' and holes', whose masses depend strongly on the functional and the U, and whose real carriers often hop as small polarons."}}, "run_times": {"this_property": ["r²SCAN+U+rVV10 single point with band energies, 4 runs (24 atoms, 64 k-points, spin-polarised): from 2.1 min (bands at 38 k-points) to 7.6 min (bands at 320 k-points) on 16 vCPUs, summing to 17 min.", "BoltzTraP2, band interpolation and Boltzmann transport (24 atoms, 14 bands, 89 irreducible k-points): 3 s on 4 vCPUs (AMD EPYC).", "Together these used 4.6 vCPU-hours."]}}